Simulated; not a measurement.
{"formula": "CaScSb", "space_group": "P4/nmm", "property": "magnetic ground state among collinear orders", "method": {"name": "r²SCAN+rVV10", "program": "dft", "known_error": "On metals with no moment on V to Ni or in an f shell in our tests, it told rightly whether a magnet has a net moment or is an antiferromagnet in 4 of 7, gave moments to 7 of 18 that have no magnetic order, and made weak magnets' moments several times too large. Its competing phases and elements may have used any of our builds. Put on one zero, their energies agreed within 0.13 meV per atom in nine of ten, but about one magnetic run in fifty ended in another state."}, "notes": ["The moments are spins alone, and a site's is that within a sphere whose radius is about 0.4 of its atom's shortest bond.", "The values with spin–orbit coupling rest on a further run, with no atom moved and the spins started along c. All the others leave it out.", "r²SCAN+rVV10 can give a metal moments that are too large, or that the real one lacks, and can choose the wrong order."], "caution": "Some of these results are doubtful; see the notes after them.", "values": {"magnetic_order": "antiferromagnetic", "kind_of_order_is_decided_in_this_method": false, "net_moment_μB_per_formula_unit": 0.0, "site_moments_μB": {"Sc": [0.42, -0.42]}, "with_spin_orbit": {"sizes_of_spin_moments_μB": {"Sc": 0.42}}, "without_it_on_the_same_k_points": {"sizes_of_spin_moments_μB": {"Sc": 0.42}}, "list_of_orders": [{"order": "spins opposed in none of the Sc–Sc pairs at 3.15 Å and all at 8.19 Å (0.6 μB on Sc)", "energy_meV_per_magnetic_atom": -0.2}, {"order": "parallel spins (0.7 μB on Sc)", "energy_meV_per_magnetic_atom": 0}, {"order": "spins opposed in none of the Sc–Sc pairs at 3.15 Å and half at 8.19 Å (0.6 μB on Sc)", "energy_meV_per_magnetic_atom": 0.3}, {"order": "the ground state's order (spins opposed in half of the Sc–Sc pairs at 3.15 Å and all at 8.19 Å)", "energy_meV_per_magnetic_atom": 7.1}]}, "structure": {"origin_choice": 2, "cell": {"a": 4.453, "c": 8.175}, "sites": [["Ca", "2c", 0.25, 0.25, 0.3459], ["Sc", "2a", 0.75, 0.25, 0], ["Sb", "2c", 0.25, 0.25, 0.7456]], "relaxed_in": "r²SCAN+rVV10", "starting_structure": "a calculated one from the Alexandria database"}, "ground_state": {"method": "r²SCAN+rVV10", "program": "dft", "energy_above_hull_meV_per_atom": 36}, "notes_on_the_results": {"notes": ["By their coarse meshes of k-points, the list's energies can be several meV off.", "The crystal lies 36 meV per atom above another structure of this formula, one from Alexandria in space group I4/mmm.", "The magnetic order is undecided, since the lowest states are too close to rank with confidence. One of them has a net moment of 1.1 μB per formula unit, and the values are for another. Spins are opposed in half of the Sc–Sc pairs at 3.15 Å and in all at 4.45 Å. The spins form alternating (111) layers, 2.9 Å apart.", "This is the lowest state found from 11 collinear starts. The list's distances and energies, per Sc, are from rougher runs with fewer k-points, on the structure relaxed from parallel spins. With the two compared states relaxed and with the full k-points, this state lies 1.8 meV per Sc below parallel spins. The order that is lowest in the list ends 2.9 meV per Sc above this one. The list leaves out further states, from +7.6 up.", "In its magnetic order, a distortion strains the crystal by up to 1.2%, which is averaged out in the structure that is given."]}}